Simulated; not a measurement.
{"formula": "C7H14ClNO2", "space_group": "P2_1/m", "property": "effective masses", "method": {"name": "r²SCAN+rVV10 without spin–orbit coupling or phonons, as the bare bands' conductivity masses, averaged over each edge's carriers at 300 K", "program": "The DFT code and BoltzTraP2 26.3.1"}, "notes": ["A carrier's mass is the harmonic mean over directions.", "The distance to the next band is the least at one k-point, among the states within 0.1 eV of the edge.", "Values are capped at 50 mₑ. A heavier mass is only rough, and the interpolation's noise can make it far too light.", "Coordinates of k are in the reciprocal axes of the conventional cell.", "The remaining notes are on the crystal's structure and ground state.", "In a crystal of molecules, the gap in r²SCAN+rVV10 was typically 35 to 45% narrower than by G₀W₀ in our tests."], "caution": "Some of these results are doubtful; see the notes after them.", "values": {"electron_mass_mₑ": 15, "electron_masses_by_direction_mₑ": {"along b": 5.1, "at 4° from [10−1]": "over 50", "at 11° from [101]": "over 50"}, "electron_density_of_states_mass_mₑ": 14, "effective_density_of_conduction_states_at_300_K_per_cm3": 1.4e+21, "conduction_bottom_at": "zone-boundary point k = (0, 0, 0.5)", "distance_to_the_next_conduction_band_eV": 0.22, "hole_mass_mₑ": 8.7, "hole_masses_by_direction_mₑ": {"at 18° from c": 5.4, "at 18° from the normal to the bc plane": 9.8, "along b": 17}, "hole_density_of_states_mass_mₑ": 13, "effective_density_of_valence_states_at_300_K_per_cm3": 1.2e+21, "valence_top_at": "zone-boundary point k = (0.5, 0, −0.5)", "distance_to_the_next_valence_band_eV": 0.0}, "structure": {"cell": {"a": 7.083, "b": 6.286, "c": 9.316, "beta": 95.53}, "sites": [["C", "2e", 0.0688, 0.25, 0.171], ["C", "2e", 0.6205, 0.25, 0.4567], ["C", "2e", 0.7173, 0.25, 0.3175], ["C", "4f", 0.0532, 0.5507, 0.8263], ["C", "4f", 0.1631, 0.5487, 0.6935], ["H", "2e", 0.1725, 0.25, 0.2665], ["H", "2e", 0.1473, 0.25, 0.0755], ["H", "2e", 0.6096, 0.25, 0.096], ["H", "2e", 0.6797, 0.25, 0.6611], ["H", "4f", 0.0357, 0.591, 0.1746], ["H", "4f", 0.063, 0.5435, 0.5969], ["H", "4f", 0.1505, 0.5421, 0.9251], ["H", "4f", 0.2549, 0.0904, 0.6912], ["H", "4f", 0.4775, 0.1156, 0.2011], ["O", "2e", 0.4494, 0.25, 0.4593], ["O", "2e", 0.7459, 0.25, 0.5712], ["N", "2e", 0.5601, 0.25, 0.197], ["Cl", "2e", 0.5815, 0.25, 0.8569]], "relaxed_in": "r²SCAN+rVV10", "starting_structure": "a measured one from the Crystallography Open Database"}, "ground_state": {"method": "r²SCAN+rVV10", "program": "dft", "energy_above_hull_meV_per_atom": 93, "magnetic_order": "none"}, "notes_on_the_results": {"notes": ["The conduction band comes within 0.02 eV of its bottom at the zone-boundary point k = (0.5, 0, −0.5) too.", "Electrons, whose edge lies at the zone-boundary point k = (0, 0, 0.5): 5.10 mₑ along b, 220 at 4° from [10−1] and 690 at 11° from [101], with a harmonic mean of 14.8. Their band comes within 0.02 eV of that edge at the zone-boundary point k = (0.5, 0, −0.5), where the gap counts as direct. Their density-of-states mass, with all bands and valleys, is 14.5 mₑ. At the edge's own wavevector, the next band lies 0.55 eV higher. Among the states within 0.1 eV of the edge, that vertical distance falls to about 0.22 eV.", "HSE06 puts the conduction bottom at zone-boundary point k = (0.5, 0, 0), so the electrons' masses may differ from these.", "HSE06 puts the valence top at zone-boundary point k = (0.5, 0, 0), so the holes' masses may differ from these.", "The remaining notes are on the crystal's structure and ground state.", "Its volume ends 6% smaller than in the measured structure from which it began. The calculation leaves out thermal and zero-point expansion."], "on_the_method": {"known_error": "We have no test on crystals of molecules or on bands as narrow as its electrons' and holes', whose masses depend strongly on the functional, and whose real carriers often hop as small polarons."}}, "run_times": {"this_property": ["r²SCAN+rVV10 single point with band energies, 6 runs (50 atoms, 24 k-points): from 6 s (bands at 2 k-points) to 23 s (bands at 320 k-points) on 16 vCPUs (AMD EPYC), summing to 83 s.", "BoltzTraP2, band interpolation and Boltzmann transport (50 atoms, 8 bands, 487 irreducible k-points): 5 s on 4 vCPUs (AMD EPYC).", "Together these used 22 vCPU-minutes."]}}